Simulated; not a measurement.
{"formula": "YUS4", "space_group": "C2/m", "property": "magnetic ordering temperature, exchange couplings and magnons", "method": {"name": "r²SCAN+rVV10 fit to collinear orders' energies, with a classical Monte Carlo", "program": "The DFT code and UppASD 6.0.2", "known_error": "Our tests had too few crystals with such spins to give its error."}, "notes": ["The couplings are from the energies of collinear orders, with the relaxed crystal held. 16 runs were made, in cells of up to 24 atoms. The k-meshes have 16 to 36 points.", "The Curie–Weiss temperature is much rougher than an ordering temperature, and can have the wrong sign where couplings compete.", "With the same couplings, quantum spins S would have mean-field and Curie–Weiss temperatures (S + 1)/S times as large as these classical ones.", "The remaining notes are on the crystal's structure and ground state.", "A partly filled 5f shell has several states in r²SCAN, and a calculation can end in one that is up to 0.1 eV per atom above the lowest, with another gap and another ranking of the magnetic orders.", "The ground state's moments on uranium are the spins alone, without the orbital moments that spin–orbit coupling brings. The real moments on uranium, and their order, may be quite different, or they may vanish.", "r²SCAN puts the filled 5f levels of uranium too high and the empty ones too low, so the real gap may be much wider than r²SCAN's.", "With spin–orbit coupling a gap in r²SCAN+rVV10 is usually too narrow, so it needn't be nearer the real one than the gap without.", "r²SCAN+rVV10 can choose the wrong magnetic order, or give one to a crystal that really has none."], "caution": "Some of these results are doubtful; see the notes after them.", "structure": {"cell": {"a": 11.694, "b": 4.034, "c": 6.851, "beta": 101.82}, "sites": [["Y", "2a", 0, 0, 0], ["U", "2d", 0, 0.5, 0.5], ["S", "4i", 0.1197, 0, 0.3893], ["S", "4i", 0.3803, 0, 0.1392]], "relaxed_in": "r²SCAN+rVV10", "starting_structure": "a calculated one from the Alexandria database"}, "values": {"neel_temperature_K": null}, "ground_state": {"method": "r²SCAN+rVV10", "program": "dft", "energy_above_hull_meV_per_atom": 75, "magnetic_order": "antiferromagnetic"}, "notes_on_the_results": {"notes": ["Because of the f moments of U, none of the figures below is given as a value.", "They are fitted to E = −Σ J e·e over pairs of unit vectors, so a positive J favours parallel spins. There are 5 couplings, out to 8.1 Å, which take in those of longer bonds. Of the couplings, 2 are too small to tell from none, and taken as none. The fit misses the energies by 0.25 meV per spin, where those energies span 5.4 meV per spin. So large a misfit could hide weak couplings that matter, so the results are rough. The spins are U 1.0 μB, by the orders' net moments. Spin–orbit coupling is left out, and the functional describes the f moments of U badly, so what follows may be far from the truth.", "The chief couplings in meV, each with the first atom's number of such neighbours and how their spins lie: U–U −1.83 (2 at 4.03 Å, opposed), +0.32 (2 at 6.85 Å, parallel), −0.40 (4 at 7.95 Å, opposed).", "All of one atom's couplings add up to: U +5.87 meV. In such a sum each counts as positive where it favours this order. In the model, parallel spins lie 5.2 meV per spin above this order, with the structure held.", "In the model this order is stable against every small turn, so no spiral, canting or other order lies lower.", "In a classical Monte Carlo (UppASD) it orders at 10 K, against 23 K in mean field. In one direction its order has next to no stiffness, since its layers or chains are hardly coupled or since couplings cancel, and a lone layer or chain of such spins never quite orders. So the Monte Carlo's figure is only an estimate: the temperature at which the order spreads across the finite sample that was simulated, or across one of its layers. Whether and where the real crystal orders would depend on its anisotropy and on quantum fluctuations, which are left out. The Curie–Weiss temperature is −18 K for these classical spins.", "Magnons, by UppASD's linear spin-wave theory without anisotropy: their band is 13 meV wide, and long waves travel at 7.1 km/s in the fastest direction. The long waves' speed in the slowest direction couldn't be settled."]}, "run_times": {"this_property": ["r²SCAN+rVV10 single point, 10 runs (spin-polarised): from 11 s (12 atoms, 36 k-points) to 27 s (24 atoms, 18 k-points) on 16 vCPUs, summing to 2.7 min.", "r²SCAN+rVV10 single point, 6 runs (12 atoms, 36 k-points, spin-polarised): 11 to 27 s each on 4 vCPUs, summing to 91 s.", "UppASD, classical Heisenberg Monte Carlo temperature scan with the model's ground state and spin waves (2 spins and 8 couplings per cell, supercells of some thousands of spins): 19 s on 16 vCPUs (AMD EPYC).", "Together these used 55 vCPU-minutes."]}}